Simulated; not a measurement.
{"material": "perovskite CaTiO₃ with 5 Sn for Ti in 8 formula units, with its cations in a quasi-random order, stress-free", "wanted": "its permittivity, soft modes and gap, as a capacitor's dielectric", "series": ["perovskite ATiO₃ with 5 Sn for Ti in 8 formula units, with its cations in a quasi-random order, stress-free: A changes", "perovskite CaTiO₃ with 5 M for Ti in 8 formula units, with its cations in a quasi-random order, stress-free: M changes", "perovskite CaTiO₃ with n times 1 Sn for Ti, with its cations in a quasi-random order, stress-free: the share changes"], "method": "Plane-wave PAW DFT in VASP 6.6.1 (a patched build, r10), at 0 K and without spin, in a neutral periodic cell, Ca₈Ti₃Sn₅O₂₄. It has a cutoff of 600 eV, mostly the GW potentials, a correction for Pulay stress, and 8 k-points, moved a quarter of a step off Γ. Its cations' order is the one in that cell whose pair correlations are nearest to a random alloy's. The learned potential PET-MAD searched for distortions from 34 shaken starts, and PBEsol relaxed its lowest 3 minima and went on from the lowest. As the cell repeats, its remaining Ti atoms form endless sheets of sites under 4 Å apart. Each functional relaxed the atoms and the lattice itself, and went on downhill wherever a vibration at Γ was unstable, alone or with a strain, whose stiffness was taken from the learned potential. So only distortions with this cell's period were tried. Force constants are by central differences: along all 117 directions in PBEsol, and along the soft and polar ones (24 in r²SCAN+rVV10 and 24 in the LDA) in the others, with PBEsol's between the rest. Optical permittivities and Born charges are by perturbation theory, which VASP doesn't have for meta-GGAs. So each permittivity that is labelled r²SCAN+rVV10 has that functional's structure and forces, but PBEsol's optical part and Born charges on that structure. For fields of 1 MV/cm, the atoms are relaxed at fixed strain under the field's forces on their zero-field Born charges, with the symmetry that the field leaves. Gaps are on a finer mesh through Γ. A hybrid's is for the r²SCAN+rVV10 structure, as PBEsol's gap there plus the hybrid's change from it on a coarse mesh. The dielectric-dependent hybrid is PBE0 with its share of exact exchange set to 1 over PBEsol's mean optical permittivity there.", "definitions": "Permittivities are relative and at fixed strain, for one domain with classical ions at 0 K, and have no part from moving walls, hopping defects or carriers. a, b and c are the conventional axes of the ideal perovskite structure, as this cell deforms them. Where it shears them, values along a, b and c are along the three perpendicular directions that lie nearest to them. A mean is a third of the trace. A numerical range is for every force constant being 0.1 eV/Å² stiffer or softer, and a permittivity is given as over a value where a direction that carries a dipole is too flat to resolve. The permittivity between two fields is the change in electric displacement over the change in field, each applied to the relaxed cell. An axis's soft mode is the lowest transverse vibration that gives at least a tenth of the ions' permittivity along it, or else the one that gives most. Where several give about a tenth, a slight change in the forces can change which that is. A negative frequency is an imaginary one. A polar distortion is one that allows a polarisation which the ions on their ideal sites wouldn't, and may be only a dopant's off-centring. Shifts are from the nearest ideal sites, less the anions' mean shift. Their polarisation has no part from the electrons, and includes that of the atoms that move around a dopant or vacancy, which isn't ferroelectricity. Space groups hold within 0.012 Å, and coordinations are Hoppe's effective ones. A cell's framework is the bonds of the cations on Ti's sites, up to 1.3 times each one's mean length. The cell counts as its phase while it keeps most of the ideal framework's bonds, gains few others, and keeps roughly its shape, so it may be tilted, distorted, or rebuilt around a dopant.", "known_errors": ["Against measurements, where the first method is judged by marks that were set beforehand. In these checks alone, a cell with any polar distortion counts as having a 1/ε of 0, since none of the measured crystals is ferroelectric.", "1/ε of zirconates, hafnates, scandates and like perovskites at room temperature, in r²SCAN+rVV10, PBEsol and the LDA: 22 values are off by a mean 10%, 13% and 11%, or with signs −2.5%, −8% and −2.3% (mark 20%). That passes.", "1/ε between undoped oxides or their axes, in r²SCAN+rVV10, PBEsol and the LDA: 20 changes are off by 23%, 24% and 26% of their mean size (mark 50%); the sign is right in 20, 20 and 20 of 20 (mark 80%). That passes. Scored again afterwards, with each polar cell's own permittivity: 20 changes are off by 24%, 26% and 26% of their mean size; the sign is right in 20, 19 and 20 of 20.", "1/ε with doping or alloying, in rutile, perovskites and MgO, where Al in rutile has only a sign, in r²SCAN+rVV10, PBEsol and the LDA: 7 changes are off by 132%, 122% and 136% of their mean size (mark 50%); the sign is right in 8, 5 and 7 of 10 (mark 80%). That misses. Scored again afterwards, with each polar cell's own permittivity: 7 changes are off by 62%, 72% and 63% of their mean size; the sign is right in 8, 6 and 7 of 10.", "The permittivity in a field has no check against measurements for such oxides.", "Undoped oxides' soft modes at room temperature, in r²SCAN+rVV10, PBEsol and the LDA: 11 values are off by a mean 17%, 27% and 15%, or with signs −14%, −27% and −9% (mark 15%). That misses.", "Undoped oxides' lattice constants at room temperature, in r²SCAN+rVV10, PBEsol and the LDA: 12 values are off by a mean 0.2%, 0.3% and 1.2%, or with signs −0.2%, −0.3% and −1.2% (mark 0.5%). That passes.", "Undoped oxides' optical permittivity, which for the first method is PBEsol's on its structure, in r²SCAN+rVV10, PBEsol and the LDA: 7 values are off by a mean 15%, 16% and 15%, or with signs 15%, 16% and 15% (mark 10%). That misses.", "Undoped oxides' gaps, mostly optical ones, in HSE06, the dielectric-dependent hybrid, r²SCAN+rVV10, PBEsol and the LDA: 18 values are off by a mean 8%, 6%, 29%, 42% and 40%, or with signs −2.6%, 3.0%, −29%, −42% and −40% (mark 10%); 11 changes are off by 38%, 20%, 38%, 48% and 43% of their mean size (mark 50%); the sign is right in 10, 11, 10, 9 and 10 of 11 (mark 80%). That passes.", "Undoped CaTiO₃'s permittivity in r²SCAN+rVV10 is about 290 to 590 along its axes, against a measured 170 at room temperature (quoted by Železný and others).", "A ferroelectric cell's permittivity is that of one frozen domain. So a dopant or strain that makes it more polar can lower it here, and yet raise it at room temperature, by bringing the Curie point nearer. No such permittivity has a check against measurements.", "A finer k-mesh moved a soft mode's force constant by up to 0.1 eV/Å² in rutile, anatase and SrTiO₃, which is about 3% of a permittivity of 100, and 30% of one of 1,000. Equivalent axes can differ by as much. Four cases were repeated whole on finer meshes, which moved their gaps by under 1%.", "In the first 63 repeats in Quantum ESPRESSO, with other potentials, PBEsol's 1/ε differed by a median 3%. Soft crystals differed more: KTaO₃'s permittivity was about 330 here and 2,500 there, and BaO's 109 and 75.", "A doped cell is one arrangement, and not an average over them. So the arrangement, and the cell's shape, can decide the sign of a change, and of a trend with the share.", "The learned potential slightly favours polar forms. Of the first 135 cells that were searched again from another seed, two ended lower, by 1 and 4 meV per formula unit. "], "doubts": ["Some of these results are doubtful; see the notes after them."], "static_permittivity_along_a_b_c": {"r²SCAN+rVV10": [21.9, 34.9, 25.1], "PBEsol": [23.6, 35.6, 24.7], "LDA": [21.9, 44.4, 28.8]}, "mean_static_permittivity": {"r²SCAN+rVV10": 27.3, "PBEsol": 28.0, "LDA": 31.7}, "optical_permittivity_along_a_b_c": {"PBEsol on the r²SCAN+rVV10 structure": [4.82, 4.79, 4.79], "PBEsol": [4.84, 4.79, 4.79], "LDA": [4.82, 4.8, 4.81]}, "along b (the most polarisable axis in PBEsol)": {"static_permittivity's_numerical_range": {"r²SCAN+rVV10": [33.8, 36.2], "PBEsol": [34.2, 37.3], "LDA": [42.5, 46.7]}, "permittivity_between_fields_of_±1_MV_per_cm": {"r²SCAN+rVV10": 88.7, "PBEsol": 37.0, "LDA": 80.5}, "polarisation_gained_in_each_field_uC_per_cm2": {"r²SCAN+rVV10": [12.8, 2.73], "PBEsol": [3.47, 2.89], "LDA": [10.84, 3.24]}, "energy_stored_in_each_field_J_per_cm3": {"r²SCAN+rVV10": [5.52, 1.33], "PBEsol": [1.82, 1.42], "LDA": [4.75, 1.53]}}, "soft_mode_along_a_b_c_per_cm": {"r²SCAN+rVV10": [216, 127, 220], "PBEsol": [203, 119, 270], "LDA": [211, 111, 216]}, "its_share_of_the_ions'_permittivity": {"r²SCAN+rVV10": [0.05, 0.13, 0.17], "PBEsol": [0.1, 0.14, 0.16], "LDA": [0.12, 0.22, 0.11]}, "the_cell's_lowest_and_highest_optical_vibration_per_cm": {"PBEsol": [89, 748]}, "gap_eV": {"r²SCAN+rVV10": 3.55, "PBEsol": 3.22, "LDA": 3.15, "HSE06": 4.78, "dielectric-dependent hybrid": 5.14}, "dielectric-dependent_hybrid's_share_of_exact_exchange": 0.208, "space_group": {"r²SCAN+rVV10": "P1, with a polar distortion", "PBEsol": "P1, with a polar distortion", "LDA": "P1, with a polar distortion"}, "a_b_c_A": {"r²SCAN+rVV10": [3.899, 3.888, 3.904], "PBEsol": [3.901, 3.891, 3.908], "LDA": [3.866, 3.847, 3.866]}, "angles_deg": {"r²SCAN+rVV10": [89.9, 88.4, 89.9], "PBEsol": [89.9, 88.3, 89.9], "LDA": [89.9, 88.2, 89.9]}, "volume_per_formula_unit_A3": {"r²SCAN+rVV10": 59.17, "PBEsol": 59.3, "LDA": 57.48}, "mean_polar_shift_of_Ti_along_a_b_c_A": {"r²SCAN+rVV10": [0.0, -0.058, -0.062], "PBEsol": [0.0, -0.066, -0.068], "LDA": [-0.001, -0.045, -0.053]}, "polarisation_of_the_ions'_shifts_by_formal_charges_uC_per_cm2": {"r²SCAN+rVV10": 4.9, "PBEsol": 5.4, "LDA": 3.9}, "mean_angle_at_the_anions_that_join_octahedra_deg": {"r²SCAN+rVV10": 148.9, "PBEsol": 148.1, "LDA": 147.7}, "what_explains_them_in_r²SCAN+rVV10": {"by_element": {"Ca": {"mean_bond_A": 2.441, "shortest_bond_A": 2.301, "coordination": 6.9, "largest_shift_A": 0.36, "mean_PBEsol_born_charge_along_a_b_c_e": [2.47, 2.4, 2.46]}, "Ti": {"mean_bond_A": 1.958, "shortest_bond_A": 1.874, "coordination": 5.7, "largest_shift_A": 0.12, "mean_PBEsol_born_charge_along_a_b_c_e": [5.53, 6.06, 5.88]}, "Sn": {"mean_bond_A": 2.052, "shortest_bond_A": 2.033, "coordination": 6.0, "largest_shift_A": 0.01, "mean_PBEsol_born_charge_along_a_b_c_e": [4.71, 4.32, 4.36]}, "O": {"largest_shift_A": 0.65, "mean_PBEsol_born_charge_along_a_b_c_e": [-2.49, -2.46, -2.47]}}, "framework's_bonds": {"ideal": 48, "lost": 0, "new": 0}, "valence_edge": {"over_the_mean_potential_at_the_oxygen_cores_eV": 121.71, "elements'_shares": {"O": 0.94}}, "conduction_edge": {"over_the_mean_potential_at_the_oxygen_cores_eV": 125.26, "elements'_shares": {"Ti": 0.86, "O": 0.11}}}, "changes": {"from": "perovskite CaTiO₃, stress-free", "1000 over the mean static permittivity": {"r²SCAN+rVV10": 34.6, "PBEsol": 35.5, "LDA": 26.3, "methods_agree_on_the_sign": "yes", "note": "In PBEsol this change is only an estimate, since a direction in the cell that it's compared with is too flat to resolve. With a force constant of 0.02 eV/Å² there, 1000 over that cell's permittivity is 0.2, but it could be from 0 to 0.9."}, "the permittivity between fields of ±1 MV/cm along the most polarisable axis": {"r²SCAN+rVV10": -102.3, "PBEsol": -171.0, "LDA": -68.5, "methods_agree_on_the_sign": "yes"}, "the gap, in eV": {"r²SCAN+rVV10": 0.71, "PBEsol": 0.79, "LDA": 0.73, "HSE06": 0.81, "dielectric-dependent hybrid": 1.28, "methods_agree_on_the_sign": "yes"}}, "r²SCAN+rVV10_structure": {"cell_A": [[7.798, 0.004, 0.107], [0.004, 7.776, 0.004], [0.107, 0.004, 7.808]], "fractional_positions": {"Ca": "0.0400 0.9934 0.0192; 0.0280 0.9960 0.5264; 0.9755 0.5039 0.9817; 0.9921 0.5015 0.4623; 0.5094 0.9985 0.0339; 0.5240 0.9995 0.5192; 0.4708 0.5026 0.9724; 0.4610 0.5029 0.4785", "Ti": "0.2483 0.2407 0.2522; 0.2540 0.7430 0.2385; 0.2479 0.7465 0.7387", "Sn": "0.2497 0.2497 0.7509; 0.7507 0.2509 0.2494; 0.7505 0.2502 0.7497; 0.7492 0.7513 0.2507; 0.7498 0.7496 0.7502", "O": "0.2981 0.2092 0.0064; 0.0094 0.3007 0.2041; 0.1989 0.0038 0.2776; 0.2027 0.2923 0.4953; 0.9993 0.1930 0.8034; 0.2827 0.9926 0.6987; 0.2934 0.7897 0.0053; 0.0085 0.7068 0.2071; 0.3003 0.5056 0.2248; 0.2062 0.7099 0.5053; 0.0063 0.7962 0.7985; 0.2172 0.5063 0.8060; 0.6989 0.3103 0.0016; 0.4913 0.2054 0.2969; 0.7813 0.0006 0.1740; 0.8015 0.1906 0.4974; 0.5005 0.3050 0.6965; 0.6752 0.9998 0.7856; 0.7003 0.6921 0.0024; 0.4908 0.7986 0.2970; 0.7190 0.5013 0.3250; 0.7983 0.8092 0.4989; 0.4931 0.7006 0.7050; 0.8258 0.5000 0.7133"}}, "notes_on_the_results": {"doubts": ["In r²SCAN+rVV10 and the LDA a field of 1 MV/cm seems to switch the cell to another polarisation or form, which may even lie slightly lower, so the permittivity between the fields includes that jump, and may not be reversible.", "In the LDA the cell is polar, so its permittivity may be a frozen ferroelectric's, and far from that at room temperature."]}, "run_times": ["a search with the learned potential PET-MAD, 3 runs (20 to 40 atoms): 67 to 156 s each on 16 vCPUs (AMD EPYC, Intel Xeon).", "PBEsol relaxation in VASP, 4 runs (40 atoms): 296 to 570 s each on 32 vCPUs (AMD EPYC, Intel Xeon).", "PBEsol forces on displaced atoms in VASP, 13 runs (40 atoms): 1,703 to 2,912 s each on 32 vCPUs (AMD EPYC, Intel Xeon).", "r²SCAN+rVV10 relaxation in VASP (40 atoms): 805 s on 32 vCPUs (AMD EPYC).", "PBEsol permittivity and Born charges by perturbation theory in VASP, 2 runs (40 atoms): 1,896 to 2,202 s each on 32 vCPUs (AMD EPYC).", "r²SCAN+rVV10 forces on displaced atoms in VASP, 10 runs (40 atoms): 1,005 to 1,818 s each on 32 vCPUs (AMD EPYC, Intel Xeon).", "r²SCAN+rVV10 relaxation under constant forces in VASP, 5 runs (40 atoms): 1,270 to 2,141 s each on 32 vCPUs (AMD EPYC, Intel Xeon).", "r²SCAN+rVV10 levels on a fine mesh in VASP (40 atoms): 945 s on 32 vCPUs (AMD EPYC).", "PBEsol relaxation under constant forces in VASP, 2 runs (40 atoms): 425 s each on 32 vCPUs (AMD EPYC, Intel Xeon).", "PBEsol levels on a fine mesh in VASP, 2 runs (40 atoms): 601 to 690 s each on 32 vCPUs (AMD EPYC, Intel Xeon).", "LDA relaxation in VASP (40 atoms): 246 s on 32 vCPUs (Intel Xeon).", "LDA forces on displaced atoms in VASP, 5 runs (40 atoms): 371 to 2,108 s each on 32 vCPUs (AMD EPYC, Intel Xeon).", "LDA permittivity and Born charges by perturbation theory in VASP (40 atoms): 3,725 s on 32 vCPUs (AMD EPYC).", "LDA relaxation under constant forces in VASP, 2 runs (40 atoms): 395 to 900 s each on 32 vCPUs (AMD EPYC, Intel Xeon).", "LDA levels on a fine mesh in VASP (40 atoms): 443 s on 32 vCPUs (Intel Xeon).", "HSE06 single point in VASP, 3 runs (20 to 40 atoms): 344 to 881 s each on 32 vCPUs (AMD EPYC, Intel Xeon).", "dielectric-dependent hybrid single point in VASP (40 atoms): 1,216 s on 32 vCPUs (AMD EPYC).", "PBEsol relaxation in VASP, 4 runs (20 atoms): 103 to 178 s each on 16 vCPUs (AMD EPYC, Intel Xeon).", "PBEsol forces on displaced atoms in VASP, 4 runs (20 atoms): 582 to 704 s each on 16 vCPUs (AMD EPYC, Intel Xeon).", "r²SCAN+rVV10 relaxation in VASP, 2 runs (20 atoms): 630 to 691 s each on 16 vCPUs (AMD EPYC).", "PBEsol permittivity and Born charges by perturbation theory in VASP, 2 runs (20 atoms): 832 to 872 s each on 16 vCPUs (AMD EPYC).", "r²SCAN+rVV10 forces on displaced atoms in VASP, 5 runs (20 atoms): 498 to 1,066 s each on 16 vCPUs (AMD EPYC, Intel Xeon).", "LDA relaxation in VASP, 2 runs (20 atoms): 141 to 183 s each on 16 vCPUs (AMD EPYC, Intel Xeon).", "LDA forces on displaced atoms in VASP, 3 runs (20 atoms): 151 to 623 s each on 16 vCPUs (AMD EPYC).", "PBEsol levels on a fine mesh in VASP, 2 runs (20 atoms): 107 to 136 s each on 16 vCPUs (Intel Xeon)."]}